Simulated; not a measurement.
{"material": "amorphous As₂₇Te₂₉S₂₇Se₁₇", "nominal_atomic_percent": {"As": 27.0, "S": 27.0, "Se": 17.0, "Te": 29.0}, "how_its_cells_were_made": "A learned potential (a NEP) cooled 6 melts of about 100 atoms (starting temperature 1200 K) at 0.7 K/ps, under 0.3 GPa, and another, PET-MAD, annealed them. VASP, in r²SCAN+rVV10 without spin, then relaxed each glass's atoms and volume at 0 K. The melts were cooled under a load, which was chosen to bring six trial glasses near their measured densities. So fast a quench leaves more disorder than a real glass has, and the composition may really crystallise or unmix.", "cell": "Number 5 of 6. One cell's values scatter about the glass's.", "atoms_in_the_cell": {"As": 26, "S": 26, "Se": 17, "Te": 28}, "structure": {"method": "A learned potential's quench, last relaxed in r²SCAN+rVV10 by our DFT code.", "cubic_cell_side_angstrom": 14.257, "positions_angstrom": {"As": [[11.43, 9.94, 11.2], [10.61, 7.03, 1.02], [5.24, 3.64, 1.05], [0.49, 1.39, 10.36], [13.68, 13.93, 3.79], [12.89, 1.51, 13.21], [9.27, 0.15, 1.43], [3.22, 9.63, 11.06], [8.36, 6.54, 3.68], [14.26, 8.21, 10.03], [11.85, 8.37, 3.52], [9.66, 12.11, 4.09], [4.02, 11.11, 3.13], [2.61, 3.77, 3.67], [6.56, 14.21, 4.24], [2.47, 9.57, 5.95], [7.34, 9.67, 3.43], [10.92, 5.34, 7.46], [5.08, 5.95, 4.98], [13.86, 4.56, 12.46], [12.65, 12.76, 10.16], [1.06, 12.15, 8.09], [7.6, 1.12, 14.09], [1.92, 5.22, 9.64], [7.59, 10.06, 11.88], [2.89, 0.05, 3.63]], "S": [[0.31, 0.33, 1.81], [7.33, 2.76, 1.36], [4.53, 13.58, 5.09], [13.0, 8.5, 11.96], [7.17, 11.87, 13.15], [14.04, 3.21, 0.02], [8.85, 4.94, 6.89], [3.86, 4.14, 5.57], [2.53, 10.41, 8.05], [10.87, 5.6, 13.56], [12.69, 2.86, 11.32], [0.28, 0.16, 12.27], [12.78, 7.25, 1.73], [13.34, 0.27, 8.92], [5.67, 5.95, 7.24], [6.08, 11.08, 2.21], [11.37, 11.99, 8.45], [9.9, 5.4, 2.48], [4.74, 9.37, 5.7], [1.84, 7.8, 11.3], [0.27, 11.42, 10.05], [13.36, 10.08, 3.67], [7.61, 12.37, 5.15], [9.14, 10.67, 2.42], [13.96, 5.94, 9.58], [4.17, 2.38, 2.64]], "Se": [[7.1, 7.78, 2.0], [1.84, 4.03, 11.72], [0.22, 1.46, 5.21], [3.01, 5.76, 2.55], [9.52, 1.77, 8.91], [2.98, 9.05, 2.38], [1.37, 12.67, 4.61], [10.23, 10.4, 5.74], [4.11, 9.24, 13.27], [2.09, 7.23, 6.49], [5.05, 1.69, 11.59], [9.75, 9.26, 12.77], [7.26, 1.45, 6.03], [8.2, 11.13, 9.71], [10.73, 2.01, 1.66], [6.88, 4.65, 3.98], [12.6, 7.12, 5.37]], "Te": [[3.3, 1.75, 7.67], [6.81, 13.31, 9.73], [10.36, 12.77, 13.97], [10.75, 6.22, 10.1], [10.93, 8.72, 8.9], [13.05, 3.45, 4.41], [10.64, 2.18, 4.28], [1.8, 9.2, 0.18], [12.36, 11.36, 1.68], [9.24, 2.46, 12.52], [0.67, 12.23, 0.92], [2.67, 13.95, 9.45], [5.06, 8.27, 9.73], [10.27, 0.01, 11.6], [12.56, 11.28, 6.24], [5.29, 5.68, 12.25], [3.71, 13.03, 1.36], [4.87, 3.88, 10.24], [11.51, 2.8, 7.65], [8.92, 14.14, 7.26], [0.82, 6.62, 4.37], [7.72, 7.16, 7.26], [7.98, 6.23, 10.69], [1.08, 3.36, 7.87], [8.34, 5.38, 13.33], [5.19, 12.29, 11.82], [3.85, 1.93, 13.83], [5.96, 10.0, 7.76]]}}, "density": {"method": "The volume that VASP's r²SCAN+rVV10 gave after the learned potential's quench.", "known_error": "It was about 4% under the measured density in 32 chalcogenide glasses and films.", "g_per_cm3": 4.41}, "thermal_conductivity": {"method": "Calculated by the harmonic theory of Allen and Feldman, in r²SCAN+rVV10 without spin, by our plane-wave PAW DFT code. That relaxed the cell's atoms again at its volume, to 0.003 eV/Å, and found its force constants by perturbation theory, at 300 eV and Γ. They were interpolated to 4×4×4 wavevectors, with the long-ranged forces of the Born charges. A mode's diffusivity sums its couplings to the others by the heat flux, and we gave that sum's delta function a Gaussian's standard deviation of 0.41 meV, which is four spacings of the lower half of the modes. The modes have Bose–Einstein statistics, and the structure is frozen at every temperature. Anharmonicity, the long free paths of sound waves, any electrons' heat and a film's interfaces are left out.", "known_error": "It usually reads low, and it failed its check on changes. For about 35 chalcogenide glasses and films at room temperature, it gave a median of about 0.75 of the measured value, and 0.6 to 1.15 for eight in ten. Most bulk selenides read about 0.7, as did Ge₂Sb₂Te₅, the best-measured film, while one laboratory's films and two Te-rich glasses mostly read high. It followed the changes among bulk Ge–Ga–Se glasses, but among like tellurides it did worse than assuming none. Other temperatures are unchecked, and many such glasses soften or crystallise below 600 K.", "cautions": ["Some of these results are doubtful; see the notes after them."], "at_300_k_w_per_m_k": 0.147, "along_x_y_and_z_at_300_k_w_per_m_k": [0.158, 0.152, 0.132], "by_temperature_w_per_m_k": {"100 K": 0.135, "150 K": 0.142, "200 K": 0.145, "250 K": 0.146, "300 K": 0.147, "400 K": 0.148, "500 K": 0.149, "600 K": 0.149}, "notes_on_the_results": {"cautions": ["In this cell, some interpolated modes away from Γ are imaginary, and are left out."]}}, "dielectric_response": {"method": "Perturbation theory in r²SCAN+rVV10 by our DFT code, on one shifted k-point, with the ions' part from the harmonic modes at Γ. One soft mode can dominate that part in a cell.", "known_error": "These weren't checked against measurements, and defect levels in a quenched cell's gap can inflate them. In 99 chalcogenide cells the electronic constant was a median 6% above that of a method in VASP, and the static one 9%. In this cell, the program warned that the k-points may be too few for this response.", "electronic_dielectric_constant": 10.0, "static_dielectric_constant": 21.2, "mean_born_charges_e": {"As": 2.03, "S": -1.69, "Se": -1.19, "Te": 0.4}}, "run_times": ["r²SCAN+rVV10 relaxation, perturbation theory with a field and Allen–Feldman sums in our DFT code (97 atoms): 1,000 s on 16 vCPUs (AMD EPYC)."]}